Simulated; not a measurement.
{"reaction": "SeMe(tBu) → SeMe + tBu", "what": "Loss of tBu from (tert-butyl)(methyl)selenium as a radical, in the gas", "ligands": {"Me": "methyl", "tBu": "tert-butyl"}, "about": "Each species is calculated as one uncharged molecule in vacuum, in its lowest form found, whatever its form in a real solid, liquid or vapour. Molecules are chosen to fill series, and some have never been made.", "series": ["Loss of tBu from MMe(tBu) as a radical, in the gas", "Loss of X from SeMeX as a radical, in the gas", "Loss of tBu from Se(tBu)Z as a radical, in the gas"], "method": {"program": "The DFT code, in Gaussian basis sets, with all electrons and scalar relativity (X2C).", "structures": "Shapes, conformers and spins were searched with the learned potential OrbMol-v2. The lowest few of each spin were then relaxed in PBE0-D3(BJ), which also gave the harmonic vibrations. That used x2c-TZVPPall on C and H, and the energies' basis on other atoms.", "energies": "Single points on those structures, each with a search for lower electronic states, in x2c-TZVPPall (quadruple zeta from K on) with added diffuse functions, and with no counterpoise correction. Open shells are unrestricted, and so is a singlet where that lowers it. Each species has the spin that is lowest in ωB97M-V, which is the main method. ωB97M(2) is a double hybrid.", "CCSD(T)": "On restricted Hartree–Fock orbitals, in x2c-TZVPPall, plus MP2's change on going to x2c-QZVPPall with added diffuse functions. Hf to Hg instead have cc-pwCVTZ-PP and cc-pwCVQZ-PP, with core potentials. The valence is correlated, with any shells just under it, and the rest is frozen. It isn't extrapolated to a complete basis.", "thermal_terms": "An ideal gas at 1 bar, of rigid rotors with PBE0-D3(BJ)'s unscaled harmonic vibrations. The entropy of modes under about 100 cm⁻¹ is damped by Grimme's formula. Only one conformer counts, so entropies and free energies of floppy molecules are rough. All the methods share these terms, and the spin–orbit shift.", "charges_and_bond_orders": "Intrinsic charges and spin populations come from the DFT code's own form of intrinsic atomic orbitals, and bond orders are Wiberg–Mayer indices in similar orbitals.", "spin_orbit_coupling": "Only degenerate radicals' first-order lowering is counted, from their PBE0 orbitals, or for a free atom from the DFT code's built-in PBE atom."}, "check_against_measurements": "On 36 measured main-group bond enthalpies (nearly all to H, halogens or alkyls, and none of them to Ga or In), ωB97M-V is off by a mean of 10 kJ/mol (3.1%), and passes the marks that were set beforehand. Its changes between like molecules are 18% off, and 40 of the 40 clear ones have the right sign. The other methods' mean errors are PBE0-D3(BJ) 4.7% on 39, r²SCAN-D4 5.4% on 39, ωB97M(2) 3.3%, CCSD(T) 3.3% on 38. Cases that the two ωB97M functionals were probably fitted to don't count for those.", "check_of_the_search": "Of 139 random reactions that were searched again, with 2.5 times the effort and other random starts, 0 of 263 species and 2 of 32 saddles came out over 4 kJ/mol lower. The largest fall in a barrier was 41 kJ/mol (13%). The reaction enthalpies moved by a mean of 0.1 kJ/mol (0.04%). That leaves out 1 whose repeat hadn't ended.", "products_less_reactants": {"enthalpy_at_298_K_kJ_per_mol": {"ωB97M-V": 239.4, "PBE0-D3(BJ)": 231.6, "r²SCAN-D4": 218.5, "ωB97M(2)": 254.9, "CCSD(T)": 252.9}, "agreement": "The 5 values agree on its sign. They span 36 kJ/mol, or 15% of ωB97M-V's.", "its_parts_kJ_per_mol": {"ωB97M-V electronic energy": 265.1, "spin–orbit shift": -10.4, "PBE0-D3(BJ) zero-point energy": -19.2, "heating to 298 K": 3.9}, "PBE0-D3(BJ)_entropy_at_298_K_J_per_mol_K": 185, "ωB97M-V_Gibbs_energy_at_1_bar_kJ_per_mol": {"298 K": 184, "500 K": 147, "700 K": 109}, "D3(BJ)_dispersion's_part_of_PBE0's_value_kJ_per_mol": 16.3}, "the_broken_bond_in_PBE0-D3(BJ)": {"ligand": "tBu", "distances_Å": {"Se–C": 1.982}, "bond_order": 0.93, "relaxed_force_constant_N_per_m": 215, "ligand's_intrinsic_charge_e": -0.02, "ligand's_Bader_charge_e": -0.03, "electronic_energy_to_part_the_unrelaxed_fragments_kJ_per_mol": 286, "their_relaxation_afterwards_kJ_per_mol": {"the rest": 0, "the ligand": -29}}, "ceilings_on_the_rate": {"method": "A rough ceiling, as no path was searched: the equilibrium constant, times the rate at which the two products would rejoin if every collision of hard spheres 5 Å across did so, and at most kT/h. A barrier to rejoining, a change of spin or the need to line up makes the real rate lower, perhaps by powers of ten. It's the forward rate alone, in the high-pressure limit, so a small molecule at a reactor's pressure can be far slower, and a surface far faster. The rates aren't checked against measurements, and an error of 10 kJ/mol changes one 8-fold at 300 °C. The methods share their entropies, whose error can be tenfold too, and isn't in the spread.", "200 °C": {"log10_of_the_rate_per_s": {"ωB97M-V": -6.9, "PBE0-D3(BJ)": -6.1, "r²SCAN-D4": -4.6, "ωB97M(2)": -8.6, "CCSD(T)": -8.4}, "spread_across_methods_in_powers_of_ten": 4.0, "in_ωB97M-V": {"set_by": "the products' parting", "ΔH_kJ_per_mol": 239, "log10_of_the_prefactor_of_exp(−ΔH/RT)_per_s": 19.4}}, "300 °C": {"log10_of_the_rate_per_s": {"ωB97M-V": -2.3, "PBE0-D3(BJ)": -1.6, "r²SCAN-D4": -0.4, "ωB97M(2)": -3.8, "CCSD(T)": -3.6}, "spread_across_methods_in_powers_of_ten": 3.3, "in_ωB97M-V": {"set_by": "the products' parting", "ΔH_kJ_per_mol": 238, "log10_of_the_prefactor_of_exp(−ΔH/RT)_per_s": 19.3}}, "400 °C": {"log10_of_the_rate_per_s": {"ωB97M-V": 0.9, "PBE0-D3(BJ)": 1.5, "r²SCAN-D4": 2.5, "ωB97M(2)": -0.3, "CCSD(T)": -0.2}, "spread_across_methods_in_powers_of_ten": 2.8, "in_ωB97M-V": {"set_by": "the products' parting", "ΔH_kJ_per_mol": 237, "log10_of_the_prefactor_of_exp(−ΔH/RT)_per_s": 19.2}}}, "species": [{"species": "SeMe(tBu)", "name": "(tert-butyl)(methyl)selenium", "formula": "C5H12Se", "spin": "singlet", "starts_relaxed": {"by the learned potential": 24, "by DFT, until clearly higher": 1}, "in_PBE0-D3(BJ)": {"bonds_to_the_centre": [{"ligand": "Me", "count": 1, "distances_Å": {"Se–C": 1.939}, "bond_order": 1.02, "relaxed_force_constant_N_per_m": 265, "ligand's_intrinsic_charge_e": -0.08}, {"ligand": "tBu", "count": 1, "distances_Å": {"Se–C": 1.982}, "bond_order": 0.93, "relaxed_force_constant_N_per_m": 215, "ligand's_intrinsic_charge_e": -0.02}], "angles_degrees": {"C–Se–C": [100]}, "centre's_charge_e": {"intrinsic": 0.1, "Bader": 0.13}, "dipole_moment_D": 1.55, "highest_filled_level_eV": -5.94, "orbital_gap_eV": 5.69, "zero_point_energy_kJ_per_mol": 417.5, "entropy_at_298_K_J_per_mol_K": 382, "strongest_harmonic_infrared_bands_[cm⁻¹,km/mol]": [[1189, 52], [3032, 48], [3039, 44], [3109, 60], [3136, 36]], "atoms_Å": "Se 0.000 0.000 0.000; C 1.140 -1.457 0.583; H 0.575 -2.189 1.156; H 1.509 -1.927 -0.327; H 1.985 -1.086 1.159; C -1.496 1.881 1.392; C -0.604 0.704 1.752; C -1.395 -0.355 2.499; C 0.588 1.169 2.570; H -1.886 2.339 2.305; H -0.943 2.645 0.841; H -2.346 1.565 0.784; H -0.782 -1.225 2.739; H -2.253 -0.690 1.916; H -1.761 0.057 3.445; H 0.241 1.603 3.513; H 1.255 0.341 2.818; H 1.163 1.925 2.034"}}, {"species": "SeMe", "name": "methylselenium", "formula": "CH3Se", "spin": "doublet", "⟨S²⟩_in_ωB97M-V": 0.753, "starts_relaxed": {"by the learned potential": 16, "by DFT, until clearly higher": 3}, "in_PBE0-D3(BJ)": {"bonds_to_the_centre": [{"ligand": "Me", "count": 1, "distances_Å": {"Se–C": 1.932}, "bond_order": 1.06, "relaxed_force_constant_N_per_m": 264, "ligand's_intrinsic_charge_e": -0.04}], "centre's_charge_e": {"intrinsic": 0.04, "Bader": 0.06}, "centre's_intrinsic_spin_population": 0.99, "dipole_moment_D": 1.49, "highest_filled_level_eV": -6.3, "orbital_gap_eV": 2.54, "zero_point_energy_kJ_per_mol": 92.3, "entropy_at_298_K_J_per_mol_K": 254, "strongest_harmonic_infrared_bands_[cm⁻¹,km/mol]": [[520, 29], [1366, 6], [1459, 12], [3056, 5], [3144, 7]], "atoms_Å": "Se 0.000 0.000 0.000; C -0.362 -0.458 -1.841; H -1.317 -0.046 -2.160; H 0.434 0.002 -2.432; H -0.327 -1.535 -1.984"}}, {"species": "tBu", "name": "tert-butyl radical", "formula": "C4H9", "smiles": "C[C](C)C", "spin": "doublet", "⟨S²⟩_in_ωB97M-V": 0.754}], "run_times": ["search over shapes, conformers and spins, with the learned potential OrbMol-v2, 3 runs (5 to 18 atoms): 9 to 93 s each on 4 vCPUs (AMD EPYC, Intel Xeon).", "PBE0-D3(BJ) relaxations and vibrations, in the DFT code (18 atoms): 117 s on 8 vCPUs (AMD EPYC).", "single points in four functionals, with PBE0's charges and bond orders, in the DFT code (18 atoms): 108 s on 8 vCPUs (AMD EPYC).", "PBE0-D3(BJ) relaxations and vibrations, in the DFT code, 2 runs (5 to 13 atoms): 42 to 79 s each on 4 vCPUs (AMD EPYC).", "single points in four functionals, with PBE0's charges and bond orders, in the DFT code, 2 runs (5 to 13 atoms): 34 to 39 s each on 4 vCPUs (AMD EPYC).", "CCSD(T) in a triple-zeta basis, and MP2 in a quadruple-zeta one, in the DFT code (18 atoms): 216 s on 16 vCPUs (AMD EPYC).", "CCSD(T) in a triple-zeta basis, and MP2 in a quadruple-zeta one, in the DFT code (5 atoms): 53 s on 4 vCPUs (AMD EPYC).", "CCSD(T) in a triple-zeta basis, and MP2 in a quadruple-zeta one, in the DFT code (13 atoms): 83 s on 8 vCPUs (AMD EPYC).", "PBE0-D3(BJ) single points of the two unrelaxed fragments, in the DFT code (5 atoms): 9 s on 4 vCPUs (AMD EPYC)."]}